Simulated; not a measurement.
{"defect": "Al in place of Ga", "place": "9.3 Å into the In₀.₅Ga₀.₅As from interface 2, the lower cation-terminated (001) face of In₀.₅Ga₀.₅As under Al₂O₃", "stack": "Al₂O₃ on cation-terminated In₀.₅Ga₀.₅As(001)", "series": ["Al on the Ga site of In₀.₅Ga₀.₅As in a stack of Al₂O₃ on cation-terminated In₀.₅Ga₀.₅As(001), by its depth at interface 1, the upper cation-terminated (001) face of In₀.₅Ga₀.₅As under Al₂O₃"], "model": "The clean cell has 262 atoms and is 11.8 × 11.7 Å in the plane. It repeats 19 Å of In₀.₅Ga₀.₅As and 13 Å of amorphous Al₂O₃, with no vacuum. The cell is a periodic stack of 19 Å of In₀.₅Ga₀.₅As(001), at its own r²SCAN lattice in the plane, and 13 Å of amorphous Al₂O₃, of about 3.2 g/cm³. The alloy is ordered, with In and Ga in alternate planes that are normal to the interface. The channel's two faces have 19 In–O, 14 Ga–O and 2 Ga–H bonds. The film has just enough oxygen to close every shell. The learned potentials NEP89 and PET-MAD melted the film and cooled it over about 140 ps, with restraints that kept the faces' chosen bonds, the layers and a small dipole, and kept it from crystallising. It was chosen from several such quenches for a clean gap and a weak field in the channel, in r²SCAN. r²SCAN made and undid 12 defects in it, to let it settle, and relaxed its atoms and its period. A real interface has many local structures, and this is only one model. The disorder of so small a cell leaves a built-in field of about 0.5 V/nm in the film, in HSE06, which shifts its levels with depth.", "method": "Plane-wave PAW DFT in our DFT code, with waves that fade out about a cutoff of 510 eV and end at 561, the one k-point (¼, ¼, ¼) and 0.01 eV of Gaussian smearing. The meta-GGA r²SCAN and the screened hybrid HSE06 each relaxed all the atoms, at a fixed lattice. The learned potential PET-MAD, which knows no charge, relaxed 46 starts near this site and proposed 10 forms. Rough neutral single points, and then the relaxed states' orbitals, suggested which charges could be stable with the Fermi level between about -0.3 and 1.1 eV on HSE06's scale below. No charge past ±4 was tried, nor past ±2 in a cell that differs from the clean one only by an O atom or an added H. r²SCAN relaxed the likeliest forms, and some that were built by rule, with the charge +2, +1 or 0. In each charge that it held, it also relaxed any new form among the lowest two that another learned potential found from those forms and 32 or more distortions. That search had two rounds, whose starts and forms are counted together, repeats included. The second had more and other distortions, and handed up to twice as many forms to r²SCAN. HSE06 relaxed the lowest of them and further starts, with the charge 0. Each charge's lowest state was then solved again, in every functional, with a free spin and a search for lower electronic states. A charge counts only if it stays at the defect. Its periodic images are removed by this study's own solution of Komsa and Pasquarello's model, with a Gaussian charge and a fitted dipole between layers of calculated permittivity, lined up at the far atoms. As a check, HSE06 relaxed each state again in a cell of twice the area, without that search. A layer's band edges are calculated apart, in the same functional on a k-mesh, and lined up by the potential at its inner atoms. They are the bulk material's, and lack a thin layer's confinement, though a monolayer's are those of the lone sheet. A crystal's have r²SCAN's shift from spin–orbit coupling, which nothing else has, and a glass's lie in the tails of its bands. No energy has vibrations or temperature.", "known_errors": "Against 10 measured levels of dangling bonds at Si and SiC under SiO₂, HSE06 was 0.58 eV off on average (28% of the gap). That failed our check, as it did no better between like cases than predicting no change. On Si its +1/0 levels were on average 0.31 eV too low (28%), and its 0/−1 levels 0.13 eV too high (12%). On SiC those of a C adatom over a second-layer C, which may not be the measured centre, were 2.01 eV too high (62%). Against 46 measured levels of main-group defects in bulk crystals, placed in the middle of such stacks' channels, HSE06 gave a value for 43, and was 0.13 eV off on average (7% of the gap). That missed our marks, but beat predicting no change between like cases. Against 24 measured levels of transition metals placed likewise, HSE06 was 0.18 eV off on average (13% of the gap). That passed our check. Against 9 measured levels in insulators, which are less surely assigned, HSE06 gave a value for 7, and was 0.54 eV off on average (8% of the insulator's calculated gap), mostly too low. That missed our marks, but beat predicting no change between like cases. Against 36 measured valence offsets at insulators, HSE06 was 0.73 eV off on average (36% of their size), mostly too low. That missed our marks, but beat predicting no change between like cases. HSE06's isotropic hyperfine couplings were a median of 22% from 9 measured ones. That missed our marks, but beat predicting no change between like cases. This stack's HSE06 barrier for holes from In₀.₅Ga₀.₅As into amorphous Al₂O₃, as a mean over its interfaces, is 0.50 eV (19%) under one laboratory's measurement. This stack's HSE06 barrier for electrons from the valence edge of In₀.₅Ga₀.₅As into amorphous Al₂O₃, as a mean over its interfaces, is 0.08 eV (2%) under the median of 2 laboratories' measurements. A 4×4 k-mesh moved r²SCAN's formation energies of seven defects by up to 0.03 eV (about 1%) in a stack on Si that is 12 Å wide, and a Si vacancy's by 0.18 eV (about 5%) in one of 11 Å. The search for forms had one round unless the method says two, and it can miss a lower one, above all in a glass. After one round, a harder search put some charge over 0.1 eV lower in r²SCAN in 18 of 70 random defects, by 0.55 eV on average (19% of those formation energies) and up to 1.3. After two, a third round did so in 8 of 50 others, by 0.47 eV on average (23% of those formation energies) and up to 1.0. A state with fewer than two unpaired electrons had our DFT code's light search for lower electronic states, and its standard one lowered none of 180 such states. In 139 defects, VASP's r²SCAN levels on the same structures differed by 0.02 eV on average (0.8% of the first layer's HSE06 gap).", "notes": ["Other charges were tried only in r²SCAN, which gave none that HSE06 took up. This cell can't show a shallow level."], "conventions": "Edges, levels and orbitals count from each functional's own valence edge of In₀.₅Ga₀.₅As, where that layer comes nearest to the defect. A formation energy has the Fermi level there, and exchanges atoms with fcc Al and α-Ga. A solid element has its r²SCAN structure, a dense k-mesh, and no spin unless it's Cr, Mn, Fe, Co or Ni. A hybrid's energy for a metal is a doubtful zero, as the program often warned there of an unstable state, and its search lowered Co and Ni by 0.1 to 0.3 eV an atom. Atoms keep their numbers in the clean stack. The near atoms' places count from the defect's centre, with z across the layers. Each is at its periodic image nearest that, so a bond may cross the cell's edge. An IAO charge is an atom's charge in our DFT code's intrinsic atomic orbitals.", "the_site_in_the_clean_stack_in_HSE06": {"atoms": [{"atom": "Ga54", "bonds_angstrom": ["As 2.481", "As 2.482", "As 2.486", "As 2.490"], "bond_angles_degrees": [107.2, 107.3, 107.7, 108.0, 113.1, 113.6], "iao_charge": 0.11}]}, "band_edges_eV": {"HSE06": {"In₀.₅Ga₀.₅As": {"valence": 0.0, "conduction": 0.52}, "amorphous Al₂O₃": {"valence": -1.87, "conduction": 3.56}}, "HISS": {"In₀.₅Ga₀.₅As": {"valence": 0.0, "conduction": 0.84}, "amorphous Al₂O₃": {"valence": -2.35, "conduction": 4.15}}, "TASK": {"In₀.₅Ga₀.₅As": {"valence": 0.0, "conduction": 0.83}, "amorphous Al₂O₃": {"valence": -1.39, "conduction": 4.73}}, "r²SCAN": {"In₀.₅Ga₀.₅As": {"valence": 0.0, "conduction": 0.19}, "amorphous Al₂O₃": {"valence": -1.27, "conduction": 3.11}}, "G₀W₀ from HSE06, in the bulk crystal, on HSE06's scale, with no like correction to the defect's levels": {"known_error": "G₀W₀'s edges aren't shown to be better than the hybrids'. It has no vertex terms or vibrations, its gap of Si is 1.41 eV, or 26% over the 1.12 measured at room temperature, and a start from r²SCAN made seven crystals' gaps 6 to 15% narrower.", "In₀.₅Ga₀.₅As": {"valence": -0.53, "conduction": 0.14}}}, "lowest held charges as the Fermi level rises through the gap of In₀.₅Ga₀.₅As": {"HSE06": ["0"], "HISS": ["0"], "TASK": ["0"], "r²SCAN": ["0"]}, "charge_states": [{"charge": "0", "formation_energy_eV": {"HSE06": -0.35, "HISS": -0.41, "r²SCAN": -0.37}, "in_HSE06": {"net_spin_moment_mu_B": 0, "atoms": [{"atom": "Al263", "bonds_angstrom": {"As45": 2.476, "As48": 2.477, "As63": 2.48, "As62": 2.484}, "bond_angles_degrees": [107.0, 107.4, 107.6, 107.9, 113.3, 113.8], "iao_charge": 0.33}], "new_bonds_angstrom": {"As45–Al263": 2.48, "As48–Al263": 2.48, "As62–Al263": 2.48, "As63–Al263": 2.48}, "largest_move_of_a_host_atom_angstrom": {"within 5 Å": 0.01, "beyond": 0.0}, "included_correction_for_periodic_images_eV": 0.0, "near_atoms_angstrom": {"Al263": [0.0, 0.0, 0.0], "As45": [-1.37, 1.47, -1.45], "As48": [1.34, -1.46, -1.48], "As63": [-1.36, -1.46, 1.48], "As62": [1.36, 1.46, 1.48], "In51": [2.93, -2.92, -0.01], "In69": [-2.93, 0.05, 2.93], "In33": [2.93, 0.05, -2.93], "In37": [-2.92, -0.01, -2.96], "Ga38": [-0.04, 2.97, -2.92], "Ga70": [0.01, 2.98, 2.91], "In55": [-2.97, -2.92, 0.02], "Ga72": [-0.02, -2.96, 2.93], "In49": [2.95, 2.95, 0.01], "Ga40": [0.0, -2.93, -2.97], "In53": [-2.97, 2.95, 0.01], "In65": [2.96, 0.0, 2.97]}}, "change of HSE06's formation energy in a cell of twice the area, eV": 0.0}], "charges_tried_and_not_held": {"r²SCAN": {"+2": "a hole lay in the stack's own filled states, wholly or in part", "+1": "a hole lay in the stack's own filled states, wholly or in part"}}, "agreement_of_the_functionals": {"formation_energies_of_one_sign": "1 of 1"}, "run_times": ["r²SCAN relaxation in our DFT code (262 atoms): 176 s on 16 vCPUs (AMD EPYC).", "search of the defect's forms with the learned potential PET-MAD, 2 runs (262 atoms): 95 to 246 s each on 16 vCPUs (AMD EPYC).", "r²SCAN single point with a search for lower states in our DFT code (262 atoms): 114 s on 32 vCPUs (AMD EPYC).", "r²SCAN rough single points on the proposed forms in our DFT code, 2 runs (262 atoms): 63 to 257 s each on 16 vCPUs (AMD EPYC 9755, Intel Xeon 6975P-C).", "r²SCAN relaxation in our DFT code, 13 runs (262 atoms): 12 to 21 s each on one H100.", "relaxations with a learned potential, and not DFT, 2 runs (262 atoms): 3 to 12 s each on one shared H100.", "r²SCAN single point with a search for lower states in our DFT code (262 atoms): 16 s on one H100.", "HSE06 relaxation in our DFT code (262 atoms): 330 s on 32 vCPUs (AMD EPYC).", "HSE06 single point with a search for lower states in our DFT code (262 atoms): 55 s on one H200.", "HSE06 relaxation in our DFT code, 2 runs (262 to 524 atoms): 19 to 49 s each on one H100.", "HSE06 single point with a search for lower states in our DFT code (262 atoms): 55 s on one H100.", "HISS single point with a search for lower states in our DFT code, 2 runs (262 atoms): 68 to 74 s each on one H100.", "TASK single point with a search for lower states in our DFT code (262 atoms): 16 s on one H100.", "TASK single point with a search for lower states in our DFT code (262 atoms): 143 s on 32 vCPUs (AMD EPYC).", "HSE06 relaxation in our DFT code (524 atoms): 81 s on one H200."]}